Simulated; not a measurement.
{"formula": "ScBC", "space_group": "Immm", "property": "plasma frequency and Fermi velocity", "method": {"name": "r²SCAN", "program": "The DFT code and BoltzTraP2 26.3.1", "known_error": "In our tests on 28 metals, its plasma frequencies missed the measured ones by 13% in the median and were mostly too high, most of all in the magnets Fe and FeSn, at 1.7 and 2.6 times the measured."}, "notes": ["BoltzTraP2 interpolated the bands from 14690 irreducible k-points. The sums over the Fermi surface are at 300 K, without spin–orbit coupling. The plasma frequency is Drude's, unscreened. All electrons are taken to have one mean free path λ, which isn't calculated. Correlations that make electrons heavier are left out."], "caution": "The crystal's structure or ground state is in some doubt; see the notes after the results.", "structure": {"cell": {"a": 2.91, "b": 5.058, "c": 7.344}, "sites": [["Sc", "4i", 0, 0, 0.252], ["B", "4g", 0, 0.3238, 0], ["C", "4h", 0, 0.3432, 0.5]], "relaxed_in": "r²SCAN", "starting_structure": "a calculated one from the Alexandria database"}, "values": {"plasma_frequency_eV": 3.78, "rms_fermi_velocity_1e5_m_per_s": 6.79, "resistivity_times_mean_free_path_1e-16_ohm_m2": 24.9, "lowest_plasma_frequency_eV": 3.46, "highest_plasma_frequency_eV": 4.22, "resistivity_times_mean_free_path_along_best_axis_1e-16_ohm_m2": 20.1, "resistivity_times_mean_free_path_along_worst_axis_1e-16_ohm_m2": 29.2}, "ground_state": {"method": "r²SCAN", "program": "dft", "energy_above_hull_meV_per_atom": 123, "magnetic_order": "none"}, "notes_on_the_results": {"notes": ["The plasma frequency is 4.22 eV along b, 3.61 along a and 3.46 along c, with a root mean square of 3.78. On their own k-mesh, these sums have 0.11 states per eV and atom at the Fermi level.", "The resistivity times λ is 20.1 × 10⁻¹⁶ Ω m² along b, 27.3 along a and 29.2 along c, with a harmonic mean of 24.9.", "The remaining notes are on the crystal's structure and ground state.", "Another structure of this formula, one from the Materials Project in space group P6_3/mmc, lies 78 meV per atom below the crystal."]}, "run_times": {"this_property": ["r²SCAN single point with band energies, 5 runs (6 atoms, 864 k-points): from 13 s (bands at 244 k-points) to 16 s (bands at 320 k-points) on 4 vCPUs (Intel Xeon), summing to 75 s.", "r²SCAN single point with band energies, 8 runs (6 atoms, 864 k-points): from 6 s (bands at 645 k-points) to 23 s (bands at 3,672 k-points) on 16 vCPUs, summing to 2.0 min.", "BoltzTraP2, band interpolation and Boltzmann transport, 3 runs (6 atoms): from 5 s (2 bands, 244 irreducible k-points) to 20 s (3 bands, 1,976 irreducible k-points) on 4 vCPUs (AMD EPYC), summing to 31 s.", "BoltzTraP2, band interpolation and Boltzmann transport, 2 runs (6 atoms, 3 bands): 93 s (5,541 irreducible k-points) and 14 min (14,690 irreducible k-points) on 32 vCPUs.", "Together these used 8.8 vCPU-hours."]}}